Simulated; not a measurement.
{"material": "amorphous N₅₀W₃₆Si₁₄", "nominal_atomic_percent": {"N": 50.0, "Si": 14.0, "W": 36.0}, "how_its_cells_were_made": "The learned potential PET-MAD-S 1.6 cooled 6 melts of about 100 atoms (starting temperature 3400 to 4000 K) at 75 to 87 K/ps, with its pressure corrected to DFT's, to 45% of their starting temperature, and then to 300 K in a few ps. VASP, in r²SCAN at one k-point, without spin, then relaxed each glass's atoms and volume at 0 K. Springs keep nitrogen atoms from pairing while a cell is hot, so a real melt might lose that nitrogen as gas. So fast a quench leaves more disorder than a real glass has, and the composition may really crystallise or unmix. A quench can leave far fewer Si–N bonds than a sputtered film has.", "cell": "Number 1 of 6. One cell's values scatter about the glass's.", "atoms_in_the_cell": {"N": 50, "Si": 14, "W": 36}, "structure": {"method": "A learned potential's quench, relaxed in r²SCAN by VASP.", "cubic_cell_side_angstrom": 10.796, "positions_angstrom": {"N": [[2.46, 5.96, 2.57], [9.5, 9.42, 9.06], [8.66, 1.36, 9.9], [8.12, 6.53, 7.39], [2.14, 1.73, 7.08], [4.21, 7.13, 0.37], [6.39, 10.24, 10.04], [2.2, 8.7, 2.42], [0.91, 5.98, 7.01], [10.48, 5.7, 1.85], [6.21, 0.34, 5.59], [8.65, 6.99, 0.1], [3.5, 10.26, 5.7], [5.77, 1.28, 2.92], [6.4, 7.72, 9.39], [7.88, 9.02, 4.4], [2.67, 7.67, 8.73], [0.51, 0.68, 8.77], [9.1, 9.23, 6.55], [5.63, 3.55, 6.34], [4.86, 2.06, 8.66], [0.73, 4.8, 4.59], [7.55, 6.93, 2.87], [7.86, 0.14, 1.96], [4.08, 10.11, 0.66], [1.2, 3.12, 2.08], [9.72, 6.73, 4.6], [3.46, 3.86, 1.39], [7.18, 4.59, 9.83], [3.9, 2.72, 4.46], [10.55, 7.08, 8.79], [5.42, 2.42, 0.49], [7.6, 3.65, 4.86], [1.23, 6.8, 0.21], [2.85, 0.62, 2.95], [0.94, 10.49, 5.37], [10.58, 3.34, 8.15], [9.48, 0.52, 3.78], [2.71, 1.67, 10.42], [3.27, 4.67, 6.62], [10.54, 0.06, 1.01], [9.9, 8.67, 2.53], [9.77, 4.06, 0.18], [5.76, 9.02, 2.24], [9.67, 3.37, 3.22], [8.14, 3.59, 7.6], [1.04, 2.12, 4.61], [9.72, 1.16, 6.3], [1.15, 8.86, 7.05], [1.96, 4.31, 10.02]], "Si": [[6.56, 9.38, 8.51], [7.26, 6.69, 1.18], [2.09, 9.17, 5.58], [2.01, 5.5, 5.75], [9.53, 10.36, 2.28], [8.84, 7.83, 3.59], [1.19, 7.43, 7.92], [4.93, 6.98, 5.95], [9.25, 4.39, 1.86], [4.29, 5.25, 8.03], [0.55, 6.52, 4.15], [10.74, 0.92, 4.86], [0.56, 3.34, 3.61], [9.59, 2.93, 6.72]], "W": [[5.56, 8.54, 0.32], [7.02, 5.16, 6.25], [2.78, 1.19, 5.2], [10.1, 0.09, 10.03], [6.83, 4.0, 1.04], [6.16, 3.59, 8.39], [0.8, 7.61, 1.98], [5.72, 5.89, 10.13], [7.93, 1.99, 3.08], [5.6, 7.55, 3.58], [4.37, 5.69, 1.79], [6.09, 2.24, 4.82], [4.58, 4.7, 4.81], [8.15, 10.75, 5.49], [9.31, 4.74, 4.89], [10.55, 10.18, 7.22], [4.79, 0.75, 10.33], [8.67, 3.3, 9.55], [6.4, 10.41, 3.53], [4.92, 2.97, 2.52], [3.01, 7.16, 4.06], [7.16, 1.26, 0.38], [9.86, 5.43, 7.73], [10.27, 5.95, 10.49], [8.61, 7.59, 9.02], [2.95, 6.13, 9.97], [3.78, 9.77, 2.52], [3.87, 3.45, 10.08], [7.42, 8.09, 6.22], [6.93, 4.96, 3.45], [2.64, 1.94, 1.57], [3.71, 2.81, 7.21], [4.55, 7.73, 8.24], [5.31, 9.53, 6.42], [1.56, 4.93, 1.21], [1.55, 2.45, 8.79]]}}, "density": {"method": "The volume that VASP's r²SCAN gave after the learned potential's quench.", "known_error": "Against 31 measured amorphous metals it was 3% high on average, and its root-mean-square error in a change was 9%.", "g_per_cm3": 10.2}, "resistivity": {"method": "Calculated by the Kubo–Greenwood formula, in r²SCAN without spin, by our plane-wave PAW DFT code, at 500 eV on a shifted 3×3×3 mesh. The formula's delta function is broadened to a half-width of 0.1 eV at 1/e of its height. The conductivity is averaged over the axes. The structure is VASP's relaxed one, with no thermal motion, so the temperature enters only by the Fermi function. Spin–orbit coupling, localisation beyond the cell, and a real sample's impurities, voids and surfaces are left out.", "known_error": "Our check covered only alloys that are at least half metal, which this isn't. One paper's six films of Ta, W or Mo, with over half Si and N, came out at 0.4 to 1.1 of their measured values.", "cautions": ["Some of these results are doubtful; see the notes after them."], "at_300_k_microohm_cm": 813.0, "at_other_broadenings_microohm_cm": {"0.05 eV": 1210.0, "0.2 eV": 620.0, "0.4 eV": 498.0}, "notes_on_the_results": {"cautions": ["In this cell, the program found no broadening at which the conductivity is level at 300 K.", "Halving or doubling the broadening changes it by over a fifth, so it isn't converged."]}}, "density_of_states": {"method": "Our sums over the same levels, in r²SCAN without spin, by our plane-wave PAW DFT code, each broadened by exp(−x²/s²) with s = 0.15 eV, and counting both spins.", "known_error": "It wasn't checked against measurements. A measured Sommerfeld coefficient is larger than the bare one, by the electrons' coupling to vibrations and spins.", "at_the_fermi_level_per_ev_and_atom": 0.23}, "run_times": ["r²SCAN ground state and Kubo–Greenwood sums in our DFT code (100 atoms): 131 s on 16 vCPUs (AMD EPYC)."]}